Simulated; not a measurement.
{"formula": "CuAlSe2", "space_group": "P-4m2", "property": "a calculation that gave no result", "of": {"calculation": "a search for hops corrected by DFT", "settings": {"ion": "Cu", "by": "interstitial", "directions": 1}}, "method": {"name": "a search for hops corrected by DFT, for the crystal as relaxed in r²SCAN+rVV10", "program": "UPET 0.3.1, and the DFT code"}, "notes": ["The remaining notes are on the crystal's structure and ground state.", "r²SCAN+rVV10 puts Cu's and Ag's filled d levels too high, so such a compound's gap is typically 0.6 to 1.1 eV too narrow, and can close."], "structure": {"cell": {"a": 3.868, "c": 5.691}, "sites": [["Cu", "1a", 0, 0, 0], ["Al", "1b", 0.5, 0.5, 0], ["Se", "2g", 0, 0.5, 0.2667]], "relaxed_in": "r²SCAN+rVV10", "starting_structure": "a calculated one from the Alexandria database"}, "ground_state": {"method": "r²SCAN+rVV10", "program": "dft", "energy_above_hull_meV_per_atom": 100, "magnetic_order": "none"}, "notes_on_the_results": {"notes": ["No barrier is given for interstitial Cu, since one candidate hop's saddle wasn't reached or wasn't sought, and the learned potential's rough energy halfway along it, 0.58 eV in this supercell, leaves open that this hop gives a lower path, once 0.17 eV is allowed for that energy's error. The search ran in the learned potential PET-MAD, in a supercell of 64 atoms that repeats every 11.4 Å, with the crystal's lattice held. The interstitial is made by adding Cu⁺, against a uniform background charge. As the potential relaxes it in this supercell, without DFT, the interstitial can rest in several forms. Form A is at (0.00, 0.00, 0.50), with 4 Se at 2.45 Å and 2 Cu at 2.72 Å. Form B, which is 0.56 eV higher, is at (0.50, 0.09, 0.34), with 3 Se at 2.40 to 2.61 Å, 2 Al at 2.63 to 3.04 Å and 2 Cu at 2.60 to 2.63 Å. Form C, which is 0.77 eV higher, is at (0.50, 0.50, 0.50), with 4 Se at 2.41 Å and 2 Al at 2.96 Å. In r²SCAN+rVV10, form A is the lowest, and form B is 0.31 eV higher. Energies are counted from the interstitial's lowest form, and the potential's values, in the same supercell, are in brackets. Those values, all of the potential's other figures below and the lengths of the hops come from structures that the potential relaxed and DFT didn't. The interstitial's hops calculated in r²SCAN+rVV10 are one from form A to form B, of 2.12 Å, with its saddle at 0.31 eV (0.56); one from form A to form B, in which 2 atoms move, but not in step, by 4.22 and 2.84 Å, at 0.51 eV (0.62). For the lowest interstitial, the form that is 0.31 eV higher, the saddle at 0.31 eV and the saddle at 0.51 eV, DFT's energy is that of a structure which the potential relaxed and DFT didn't. The potential's own energies, on structures that it relaxed and DFT didn't, give 0.56 eV in this supercell. Taken as they stand, DFT's give a path in the ab plane at 0.31 eV. That figure is at best an upper limit, and doesn't count as a value. As the potential relaxes it, form B has equivalent places 0.7 Å apart, which the search counts as one. No saddle was sought for the step between them, so if the path needs that step, the barrier may be higher. In the supercell the potential has 0.56 eV for the saddle that limits its own easiest path, and on the same structures, with no atom moved, a second potential, PET-OMat, has 0.29 eV.", "The remaining notes are on the crystal's structure and ground state.", "The crystal lies 100 meV per atom above another structure of this formula, a measured one (COD 1542202) in space group I-42d."]}, "run_times": {"this_calculation": ["The learned potential PET-MAD, relaxations and nudged elastic bands for an interstitial's hops, then single points of the smaller cell in PET-OMat (65 atoms, at least 14 paths, minima and saddles relaxed again with 257 atoms): 3.7 h on 16 vCPUs (AMD EPYC).", "The learned potential PET-MAD, finite-difference Hessian to precondition DFT's steps, 4 runs (65 atoms): 47 to 58 s each on 4 vCPUs (AMD EPYC), summing to 3.6 min.", "r²SCAN+rVV10 single point, 4 runs (65 atoms, 1 k-point, charged cell): 41 to 69 s each on 4 vCPUs (Intel Xeon), summing to 4.0 min.", "Together these used 60 vCPU-hours."]}}